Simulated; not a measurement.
{"material": "amorphous La₀.₆Mg₀.₄O₀.₇₉N₀.₃₄ on GaN", "family": "amorphous insulators on GaN and silicon carbide", "design": {"channel": "GaN", "host": "La", "guest": "Mg", "share": 0.4, "nitrogen": 0.3}, "what": "one periodic stack of amorphous La₀.₆Mg₀.₄O₀.₇₉N₀.₃₄ and GaN(0001), with two interfaces", "formula": "Ga120La33Mg22H18N141O49", "method": "Quenched from the melt with the learned potential PET-MAD, and partly relaxed in r²SCAN with the channel's inner planes held. The barriers use this stack's line-up, HSE06 edges for the channel, and dielectric-dependent PBE0 edges for the vibrating glass. The channel is two mirrored halves, whose backs are capped with hydrogen and face each other across a gap.", "check_against_measurements": {"summary": "Barriers for holes were compared with 18 photoemission values from three groups, mostly of simple oxides on GaN. A change of insulator within one group's values was 0.63 eV off, against 1.03 eV for predicting no change, but among the metal oxides alone it was hardly better than predicting no change. Barriers for electrons failed the same check (1.6 eV off, no better than no change), and oxynitrides, the interface's own dipole and the other properties are unchecked.", "properties": {"barrier for holes": {"bar": "missed, with an error in a change of 0.63 eV, where 0.5 was allowed and predicting no change gives 1.03", "least_change_taken_as_resolved": "0.65 eV"}}, "failed": {"barrier for electrons": "an error in a change of 1.63 eV, against a bar of 0.50 and 1.60 for predicting no change"}}, "known_limit": "Against 12 measured cases on GaN and SiC, ten of this method's conduction edges were within about 0.8 eV, as often high as low. MgO's was about 3 eV too low, and that of an oxide of Al and Ti 1.5 eV too high. So a change in the barrier for electrons between insulators was no better than predicting none.", "caveats": ["By our own rule, a cell is partly crystallised if its cations' strongest Bragg peak is over half a perfect crystal's. Glassy ones have 0.15 to 0.4 of it, and some lie between.", "The hybrid's gaps of these glasses can miss those of real films by about 2 eV either way. Silica's is 9.9 eV against a measured 8.9 (Afanas'ev and Stesmans, 2000), and MgO's barriers on GaN are 2.3 eV for holes and 0.1 for electrons, against a measured 1.2 and 2.8 (Supardan and colleagues, 2019)."], "against_photoemission": "This very pair wasn't compared. In the check's La₂O₃ on GaN, the barrier for holes is 0.97 eV below one group's measured value. Nitrogen moves the valence edge, and this design may miss by another amount.", "quench_ps": 13.8, "partly_crystallised": false, "strongest_bragg_peak_of_the_cations": 0.169, "barriers_ev": {"electrons": 0.676, "holes": -0.841}, "r2scan_gap_at_one_k_point_ev": 0.964, "largest_force_left_ev_angstrom": 0.394, "structure_from_learned_potential": {"lattice_angstrom": [[9.567, 5.524, 0.0], [-9.567, 5.524, 0.0], [0.0, 0.0, 50.927]], "sites_fractional": [["Ga", 0.0057, 0.5051, 0.5532], ["Ga", 0.1685, 0.8359, 0.5498], ["Ga", 0.003, 0.9993, 0.5547], ["Ga", 0.1655, 0.3274, 0.5441], ["Ga", 0.3383, 0.6598, 0.5551], ["Ga", 0.3424, 0.1698, 0.556], ["Ga", 0.502, 0.5028, 0.5435], ["Ga", 0.6727, 0.8374, 0.5524], ["Ga", 0.4907, 0.9862, 0.5526], ["Ga", 0.6697, 0.3342, 0.5426], ["Ga", 0.8326, 0.6645, 0.5504], ["Ga", 0.8317, 0.1642, 0.5529], ["N", 0.1729, 0.6659, 0.5394], ["N", 0.3369, 0.0051, 0.5388], ["N", 0.1729, 0.1642, 0.5394], ["N", 0.3317, 0.4959, 0.5371], ["N", 0.5007, 0.8275, 0.539], ["N", 0.5025, 0.3352, 0.5374], ["N", 0.6681, 0.6694, 0.5378], ["N", 0.8384, 0.0037, 0.539], ["N", 0.6624, 0.1615, 0.5398], ["N", 0.8387, 0.4993, 0.5375], ["N", 0.9984, 0.8326, 0.538], ["N", 0.9996, 0.3336, 0.5395], ["Ga", 0.1683, 0.667, 0.5009], ["Ga", 0.3341, 0.0008, 0.5006], ["Ga", 0.167, 0.1628, 0.5002], ["Ga", 0.3326, 0.5018, 0.4983], ["Ga", 0.4999, 0.8321, 0.5008], ["Ga", 0.4975, 0.3312, 0.4983], ["Ga", 0.6693, 0.67, 0.4991], ["Ga", 0.8348, 0.0002, 0.5009], ["Ga", 0.6657, 0.1624, 0.4997], ["Ga", 0.8368, 0.5027, 0.4989], ["Ga", 0.0006, 0.8345, 0.5002], ["Ga", 0.9977, 0.3335, 0.4998], ["N", 0.0, 0.5, 0.4874], ["N", 0.1667, 0.8333, 0.4874], ["N", 0.0, 0.0, 0.4874], ["N", 0.1667, 0.3333, 0.4874], ["N", 0.3333, 0.6667, 0.4874], ["N", 0.3333, 0.1667, 0.4874], ["N", 0.5, 0.5, 0.4874], ["N", 0.6667, 0.8333, 0.4874], ["N", 0.5, 0.0, 0.4874], ["N", 0.6667, 0.3333, 0.4874], ["N", 0.8333, 0.6667, 0.4874], ["N", 0.8333, 0.1667, 0.4874], ["Ga", 0.0, 0.5, 0.4489], ["Ga", 0.1667, 0.8333, 0.4489], ["Ga", 0.0, 0.0, 0.4489], ["Ga", 0.1667, 0.3333, 0.4489], ["Ga", 0.3333, 0.6667, 0.4489], ["Ga", 0.3333, 0.1667, 0.4489], ["Ga", 0.5, 0.5, 0.4489], ["Ga", 0.6667, 0.8333, 0.4489], ["Ga", 0.5, 0.0, 0.4489], ["Ga", 0.6667, 0.3333, 0.4489], ["Ga", 0.8333, 0.6667, 0.4489], ["Ga", 0.8333, 0.1667, 0.4489], ["N", 0.1667, 0.6667, 0.4364], ["N", 0.3333, 1.0, 0.4364], ["N", 0.1667, 0.1667, 0.4364], ["N", 0.3333, 0.5, 0.4364], ["N", 0.5, 0.8333, 0.4364], ["N", 0.5, 0.3333, 0.4364], ["N", 0.6667, 0.6667, 0.4364], ["N", 0.8333, 1.0, 0.4364], ["N", 0.6667, 0.1667, 0.4364], ["N", 0.8333, 0.5, 0.4364], ["N", 0.0, 0.8333, 0.4364], ["N", 1.0, 0.3333, 0.4364], ["Ga", 0.1667, 0.6667, 0.3979], ["Ga", 0.3333, 1.0, 0.3979], ["Ga", 0.1667, 0.1667, 0.3979], ["Ga", 0.3333, 0.5, 0.3979], ["Ga", 0.5, 0.8333, 0.3979], ["Ga", 0.5, 0.3333, 0.3979], ["Ga", 0.6667, 0.6667, 0.3979], ["Ga", 0.8333, 1.0, 0.3979], ["Ga", 0.6667, 0.1667, 0.3979], ["Ga", 0.8333, 0.5, 0.3979], ["Ga", 0.0, 0.8333, 0.3979], ["Ga", 1.0, 0.3333, 0.3979], ["N", 0.0, 0.5, 0.3854], ["N", 0.1667, 0.8333, 0.3854], ["N", 0.0, 0.0, 0.3854], ["N", 0.1667, 0.3333, 0.3854], ["N", 0.3333, 0.6667, 0.3854], ["N", 0.3333, 0.1667, 0.3854], ["N", 0.5, 0.5, 0.3854], ["N", 0.6667, 0.8333, 0.3854], ["N", 0.5, 0.0, 0.3854], ["N", 0.6667, 0.3333, 0.3854], ["N", 0.8333, 0.6667, 0.3854], ["N", 0.8333, 0.1667, 0.3854], ["Ga", 0.0, 0.5, 0.3469], ["Ga", 0.1667, 0.8333, 0.3469], ["Ga", 0.0, 0.0, 0.3469], ["Ga", 0.1667, 0.3333, 0.3469], ["Ga", 0.3333, 0.6667, 0.3469], ["Ga", 0.3333, 0.1667, 0.3469], ["Ga", 0.5, 0.5, 0.3469], ["Ga", 0.6667, 0.8333, 0.3469], ["Ga", 0.5, 0.0, 0.3469], ["Ga", 0.6667, 0.3333, 0.3469], ["Ga", 0.8333, 0.6667, 0.3469], ["Ga", 0.8333, 0.1667, 0.3469], ["N", 0.1667, 0.6667, 0.3344], ["N", 0.3333, 1.0, 0.3344], ["N", 0.1667, 0.1667, 0.3344], ["N", 0.3333, 0.5, 0.3344], ["N", 0.5, 0.8333, 0.3344], ["N", 0.5, 0.3333, 0.3344], ["N", 0.6667, 0.6667, 0.3344], ["N", 0.8333, 1.0, 0.3344], ["N", 0.6667, 0.1667, 0.3344], ["N", 0.8333, 0.5, 0.3344], ["N", 0.0, 0.8333, 0.3344], ["N", 1.0, 0.3333, 0.3344], ["H", 0.3333, 1.0, 0.3143], ["H", 0.1667, 0.1667, 0.3143], ["H", 0.3333, 0.5, 0.3143], ["H", 0.5, 0.8333, 0.3143], ["H", 0.6667, 0.6667, 0.3143], ["H", 0.6667, 0.1667, 0.3143], ["H", 0.8333, 0.5, 0.3143], ["H", 0.0, 0.8333, 0.3143], ["H", 1.0, 0.3333, 0.3143], ["Ga", 0.0057, 0.5045, 0.9959], ["Ga", 0.1506, 0.8298, 0.9991], ["Ga", 0.9985, 0.0048, 0.0106], ["Ga", 0.1566, 0.3281, 0.0008], ["Ga", 0.3371, 0.6692, 0.0085], ["Ga", 0.3257, 0.1599, 0.9961], ["Ga", 0.4914, 0.499, 0.9956], ["Ga", 0.6853, 0.8313, 0.9952], ["Ga", 0.4952, 0.9942, 0.9989], ["Ga", 0.6679, 0.3487, 0.9977], ["Ga", 0.8616, 0.6814, 0.9987], ["Ga", 0.8241, 0.1657, 0.0012], ["N", 0.1678, 0.6687, 0.0122], ["N", 0.3259, 0.993, 0.0109], ["N", 0.1697, 0.1702, 0.0138], ["N", 0.3276, 0.496, 0.013], ["N", 0.5112, 0.8336, 0.0114], ["N", 0.4927, 0.3329, 0.0105], ["N", 0.6727, 0.6605, 0.0095], ["N", 0.8284, 0.001, 0.014], ["N", 0.657, 0.1706, 0.0116], ["N", 0.8413, 0.5039, 0.0112], ["N", 0.0008, 0.8422, 0.0178], ["N", 0.994, 0.3349, 0.0122], ["Ga", 0.1637, 0.6663, 0.0513], ["Ga", 0.3319, 0.9995, 0.0498], ["Ga", 0.1706, 0.1694, 0.0522], ["Ga", 0.3338, 0.4973, 0.0517], ["Ga", 0.5048, 0.8366, 0.0511], ["Ga", 0.4992, 0.3334, 0.0493], ["Ga", 0.6677, 0.6653, 0.049], ["Ga", 0.8297, 0.9995, 0.0523], ["Ga", 0.6646, 0.1683, 0.0502], ["Ga", 0.8341, 0.4999, 0.0499], ["Ga", 0.9996, 0.8318, 0.0542], ["Ga", 0.999, 0.3344, 0.0505], ["N", 0.0, 0.5, 0.0636], ["N", 0.1667, 0.8333, 0.0636], ["N", 0.0, 0.0, 0.0636], ["N", 0.1667, 0.3333, 0.0636], ["N", 0.3333, 0.6667, 0.0636], ["N", 0.3333, 0.1667, 0.0636], ["N", 0.5, 0.5, 0.0636], ["N", 0.6667, 0.8333, 0.0636], ["N", 0.5, 0.0, 0.0636], ["N", 0.6667, 0.3333, 0.0636], ["N", 0.8333, 0.6667, 0.0636], ["N", 0.8333, 0.1667, 0.0636], ["Ga", 0.0, 0.5, 0.102], ["Ga", 0.1667, 0.8333, 0.102], ["Ga", 0.0, 0.0, 0.102], ["Ga", 0.1667, 0.3333, 0.102], ["Ga", 0.3333, 0.6667, 0.102], ["Ga", 0.3333, 0.1667, 0.102], ["Ga", 0.5, 0.5, 0.102], ["Ga", 0.6667, 0.8333, 0.102], ["Ga", 0.5, 0.0, 0.102], ["Ga", 0.6667, 0.3333, 0.102], ["Ga", 0.8333, 0.6667, 0.102], ["Ga", 0.8333, 0.1667, 0.102], ["N", 0.1667, 0.6667, 0.1146], ["N", 0.3333, 1.0, 0.1146], ["N", 0.1667, 0.1667, 0.1146], ["N", 0.3333, 0.5, 0.1146], ["N", 0.5, 0.8333, 0.1146], ["N", 0.5, 0.3333, 0.1146], ["N", 0.6667, 0.6667, 0.1146], ["N", 0.8333, 1.0, 0.1146], ["N", 0.6667, 0.1667, 0.1146], ["N", 0.8333, 0.5, 0.1146], ["N", 0.0, 0.8333, 0.1146], ["N", 1.0, 0.3333, 0.1146], ["Ga", 0.1667, 0.6667, 0.153], ["Ga", 0.3333, 1.0, 0.153], ["Ga", 0.1667, 0.1667, 0.153], ["Ga", 0.3333, 0.5, 0.153], ["Ga", 0.5, 0.8333, 0.153], ["Ga", 0.5, 0.3333, 0.153], ["Ga", 0.6667, 0.6667, 0.153], ["Ga", 0.8333, 1.0, 0.153], ["Ga", 0.6667, 0.1667, 0.153], ["Ga", 0.8333, 0.5, 0.153], ["Ga", 0.0, 0.8333, 0.153], ["Ga", 1.0, 0.3333, 0.153], ["N", 0.0, 0.5, 0.1656], ["N", 0.1667, 0.8333, 0.1656], ["N", 0.0, 0.0, 0.1656], ["N", 0.1667, 0.3333, 0.1656], ["N", 0.3333, 0.6667, 0.1656], ["N", 0.3333, 0.1667, 0.1656], ["N", 0.5, 0.5, 0.1656], ["N", 0.6667, 0.8333, 0.1656], ["N", 0.5, 0.0, 0.1656], ["N", 0.6667, 0.3333, 0.1656], ["N", 0.8333, 0.6667, 0.1656], ["N", 0.8333, 0.1667, 0.1656], ["Ga", 0.0, 0.5, 0.204], ["Ga", 0.1667, 0.8333, 0.204], ["Ga", 0.0, 0.0, 0.204], ["Ga", 0.1667, 0.3333, 0.204], ["Ga", 0.3333, 0.6667, 0.204], ["Ga", 0.3333, 0.1667, 0.204], ["Ga", 0.5, 0.5, 0.204], ["Ga", 0.6667, 0.8333, 0.204], ["Ga", 0.5, 0.0, 0.204], ["Ga", 0.6667, 0.3333, 0.204], ["Ga", 0.8333, 0.6667, 0.204], ["Ga", 0.8333, 0.1667, 0.204], ["N", 0.1667, 0.6667, 0.2166], ["N", 0.3333, 1.0, 0.2166], ["N", 0.1667, 0.1667, 0.2166], ["N", 0.3333, 0.5, 0.2166], ["N", 0.5, 0.8333, 0.2166], ["N", 0.5, 0.3333, 0.2166], ["N", 0.6667, 0.6667, 0.2166], ["N", 0.8333, 1.0, 0.2166], ["N", 0.6667, 0.1667, 0.2166], ["N", 0.8333, 0.5, 0.2166], ["N", 0.0, 0.8333, 0.2166], ["N", 1.0, 0.3333, 0.2166], ["H", 0.3333, 1.0, 0.2366], ["H", 0.1667, 0.1667, 0.2366], ["H", 0.3333, 0.5, 0.2366], ["H", 0.5, 0.8333, 0.2366], ["H", 0.6667, 0.6667, 0.2366], ["H", 0.6667, 0.1667, 0.2366], ["H", 0.8333, 0.5, 0.2366], ["H", 0.0, 0.8333, 0.2366], ["H", 1.0, 0.3333, 0.2366], ["La", 0.5124, 0.1704, 0.9426], ["La", 0.0709, 0.0317, 0.7303], ["O", 0.098, 0.8148, 0.7376], ["O", 0.0836, 0.2521, 0.7117], ["O", 0.5031, 0.8032, 0.9176], ["N", 0.0111, 0.0008, 0.5912], ["N", 0.9489, 0.3886, 0.7438], ["Mg", 0.0575, 0.9499, 0.828], ["O", 0.6055, 0.9926, 0.8633], ["O", 0.9956, 0.6982, 0.6293], ["La", 0.396, 0.8827, 0.8911], ["La", 0.7197, 0.4744, 0.8269], ["O", 0.7021, 0.1196, 0.7147], ["O", 0.4741, 0.139, 0.8956], ["Mg", 0.6182, 0.0723, 0.8276], ["N", 0.4095, 0.2134, 0.7586], ["N", 0.219, 0.935, 0.8493], ["O", 0.9495, 0.2625, 0.8677], ["N", 0.5685, 0.7946, 0.7016], ["La", 0.3585, 0.0349, 0.6771], ["N", 0.3489, 0.4758, 0.7541], ["La", 0.2857, 0.7986, 0.8248], ["O", 0.9851, 0.0913, 0.9133], ["O", 0.5747, 0.7472, 0.8147], ["O", 0.7954, 0.4553, 0.7851], ["N", 0.9349, 0.9941, 0.854], ["La", 0.0071, 0.9476, 0.9459], ["O", 0.6899, 0.8493, 0.5881], ["O", 0.5542, 0.8134, 0.7572], ["Mg", 0.0268, 0.663, 0.9384], ["La", 0.3086, 0.6148, 0.942], ["O", 0.2624, 0.1419, 0.7006], ["O", 0.4732, 0.9716, 0.8001], ["O", 0.5689, 0.1411, 0.654], ["Mg", 0.1947, 0.1117, 0.6099], ["O", 0.1276, 0.2909, 0.9654], ["La", 0.6868, 0.0025, 0.6688], ["Mg", 0.2963, 0.315, 0.9498], ["N", 0.0969, 0.0118, 0.7858], ["O", 0.1599, 0.5414, 0.6465], ["La", 0.6535, 0.2583, 0.7485], ["O", 0.1852, 0.81, 0.6776], ["O", 0.7653, 0.6992, 0.7498], ["O", 0.998, 0.5038, 0.5893], ["O", 0.88, 0.4975, 0.8693], ["Mg", 0.4196, 0.6659, 0.7336], ["N", 0.3536, 0.6272, 0.591], ["Mg", 0.5604, 0.9361, 0.7262], ["La", 0.4565, 0.5616, 0.8532], ["O", 0.9071, 0.905, 0.7005], ["N", 0.4473, 0.5134, 0.9591], ["O", 0.8219, 0.6447, 0.5853], ["La", 0.9856, 0.8296, 0.6646], ["O", 0.2678, 0.299, 0.867], ["Mg", 0.8462, 0.0113, 0.6041], ["Mg", 0.0709, 0.1722, 0.8789], ["N", 0.303, 0.1411, 0.9589], ["Mg", 0.1472, 0.4333, 0.7295], ["La", 0.6689, 0.4004, 0.6669], ["La", 0.3872, 0.6387, 0.6715], ["O", 0.8214, 0.1705, 0.5889], ["O", 0.7971, 0.1375, 0.9662], ["La", 0.0025, 0.4391, 0.786], ["O", 0.6699, 0.3882, 0.9612], ["O", 0.8717, 0.0304, 0.748], ["O", 0.3067, 0.6697, 0.859], ["La", 0.376, 0.177, 0.8572], ["Mg", 0.8441, 0.5257, 0.6105], ["N", 0.9077, 0.7481, 0.9193], ["La", 0.004, 0.334, 0.6178], ["Mg", 0.6021, 0.9016, 0.7909], ["N", 0.7416, 0.838, 0.9593], ["O", 0.052, 0.263, 0.8026], ["Mg", 0.7574, 0.8171, 0.835], ["O", 0.1634, 0.8398, 0.5853], ["N", 0.4856, 0.4349, 0.8171], ["La", 0.7547, 0.9303, 0.8901], ["La", 0.7243, 0.2416, 0.8807], ["O", 0.6341, 0.4181, 0.6214], ["La", 0.9281, 0.737, 0.8742], ["La", 0.9585, 0.2723, 0.9371], ["La", 0.8725, 0.5796, 0.7249], ["O", 0.4811, 0.962, 0.5889], ["N", 0.6794, 0.6952, 0.8706], ["La", 0.1037, 0.5055, 0.8793], ["O", 0.2515, 0.6159, 0.713], ["N", 0.6421, 0.3868, 0.7166], ["La", 0.3085, 0.9784, 0.7656], ["O", 0.1324, 0.6878, 0.7918], ["N", 0.4124, 0.4269, 0.6658], ["Mg", 0.5225, 0.8166, 0.6035], ["O", 0.6159, 0.2363, 0.8411], ["Mg", 0.6505, 0.9616, 0.9469], ["N", 0.3906, 0.2155, 0.5915], ["N", 0.0143, 0.7582, 0.9713], ["La", 0.9544, 0.7488, 0.7806], ["O", 0.199, 0.2893, 0.6222], ["O", 0.1936, 0.0465, 0.6478], ["O", 0.5012, 0.8289, 0.6419], ["La", 0.2802, 0.2836, 0.7889], ["La", 0.4328, 0.4373, 0.6143], ["Mg", 0.9335, 0.0762, 0.7844], ["La", 0.4192, 0.359, 0.7205], ["La", 0.2229, 0.7204, 0.6126], ["O", 0.7704, 0.0575, 0.808], ["La", 0.1746, 0.2375, 0.6671], ["Mg", 0.0045, 0.565, 0.6582], ["O", 0.3905, 0.9471, 0.7249], ["Mg", 0.2168, 0.7727, 0.714], ["Mg", 0.8937, 0.1944, 0.727], ["Mg", 0.9293, 0.1554, 0.8342], ["Mg", 0.985, 0.8096, 0.598], ["La", 0.5818, 0.1833, 0.609], ["O", 0.4885, 0.97, 0.9627], ["O", 0.187, 0.437, 0.9142], ["N", 0.8766, 0.5953, 0.6819], ["O", 0.8745, 0.0869, 0.6414], ["La", 0.5691, 0.6079, 0.7798], ["O", 0.8547, 0.3953, 0.639], ["O", 0.7163, 0.1065, 0.916], ["N", 0.8741, 0.7308, 0.8222], ["La", 0.6799, 0.6165, 0.9408], ["O", 0.1793, 0.6953, 0.9114], ["O", 0.0457, 0.5114, 0.9595], ["Mg", 0.7436, 0.835, 0.7261]]}, "structure_after_r2scan": {"lattice_angstrom": [[9.567, 5.524, 0.0], [-9.567, 5.524, 0.0], [0.0, 0.0, 50.927]], "sites_fractional": [["Ga", 0.0043, 0.504, 0.5535], ["Ga", 0.1695, 0.8346, 0.5495], ["Ga", 0.0004, 0.9974, 0.5543], ["Ga", 0.1653, 0.3276, 0.5452], ["Ga", 0.3369, 0.6591, 0.5548], ["Ga", 0.3365, 0.1669, 0.5557], ["Ga", 0.5013, 0.5013, 0.5448], ["Ga", 0.6703, 0.8352, 0.5525], ["Ga", 0.4915, 0.9871, 0.5523], ["Ga", 0.6692, 0.3338, 0.5433], ["Ga", 0.8318, 0.6635, 0.5502], ["Ga", 0.8316, 0.1629, 0.5537], ["N", 0.1713, 0.6639, 0.5391], ["N", 0.3368, 0.0046, 0.5385], ["N", 0.1697, 0.1632, 0.5389], ["N", 0.3318, 0.4948, 0.5371], ["N", 0.5, 0.8275, 0.5387], ["N", 0.5013, 0.3336, 0.5376], ["N", 0.6669, 0.6679, 0.5378], ["N", 0.8357, 0.002, 0.5389], ["N", 0.6637, 0.1619, 0.5397], ["N", 0.838, 0.4984, 0.5375], ["N", 0.9986, 0.8312, 0.5378], ["N", 0.9988, 0.3326, 0.5397], ["Ga", 0.1679, 0.6665, 0.501], ["Ga", 0.3341, 0.0009, 0.5007], ["Ga", 0.1666, 0.1634, 0.5004], ["Ga", 0.3326, 0.5014, 0.4987], ["Ga", 0.4999, 0.8321, 0.5009], ["Ga", 0.4976, 0.3314, 0.4988], ["Ga", 0.6686, 0.6695, 0.4994], ["Ga", 0.8343, 0.0001, 0.5011], ["Ga", 0.6659, 0.1625, 0.5001], ["Ga", 0.8367, 0.5024, 0.4992], ["Ga", 0.0006, 0.8343, 0.5003], ["Ga", 0.9978, 0.3334, 0.5004], ["N", 0.0, 0.5, 0.4874], ["N", 0.1667, 0.8333, 0.4874], ["N", 0.0, 0.0, 0.4874], ["N", 0.1667, 0.3333, 0.4874], ["N", 0.3333, 0.6667, 0.4874], ["N", 0.3333, 0.1667, 0.4874], ["N", 0.5, 0.5, 0.4874], ["N", 0.6667, 0.8333, 0.4874], ["N", 0.5, 0.0, 0.4874], ["N", 0.6667, 0.3333, 0.4874], ["N", 0.8333, 0.6667, 0.4874], ["N", 0.8333, 0.1667, 0.4874], ["Ga", 0.0, 0.5, 0.4489], ["Ga", 0.1667, 0.8333, 0.4489], ["Ga", 0.0, 0.0, 0.4489], ["Ga", 0.1667, 0.3333, 0.4489], ["Ga", 0.3333, 0.6667, 0.4489], ["Ga", 0.3333, 0.1667, 0.4489], ["Ga", 0.5, 0.5, 0.4489], ["Ga", 0.6667, 0.8333, 0.4489], ["Ga", 0.5, 0.0, 0.4489], ["Ga", 0.6667, 0.3333, 0.4489], ["Ga", 0.8333, 0.6667, 0.4489], ["Ga", 0.8333, 0.1667, 0.4489], ["N", 0.1667, 0.6667, 0.4364], ["N", 0.3333, 1.0, 0.4364], ["N", 0.1667, 0.1667, 0.4364], ["N", 0.3333, 0.5, 0.4364], ["N", 0.5, 0.8333, 0.4364], ["N", 0.5, 0.3333, 0.4364], ["N", 0.6667, 0.6667, 0.4364], ["N", 0.8333, 1.0, 0.4364], ["N", 0.6667, 0.1667, 0.4364], ["N", 0.8333, 0.5, 0.4364], ["N", 0.0, 0.8333, 0.4364], ["N", 1.0, 0.3333, 0.4364], ["Ga", 0.1667, 0.6667, 0.3979], ["Ga", 0.3333, 1.0, 0.3979], ["Ga", 0.1667, 0.1667, 0.3979], ["Ga", 0.3333, 0.5, 0.3979], ["Ga", 0.5, 0.8333, 0.3979], ["Ga", 0.5, 0.3333, 0.3979], ["Ga", 0.6667, 0.6667, 0.3979], ["Ga", 0.8333, 1.0, 0.3979], ["Ga", 0.6667, 0.1667, 0.3979], ["Ga", 0.8333, 0.5, 0.3979], ["Ga", 0.0, 0.8333, 0.3979], ["Ga", 1.0, 0.3333, 0.3979], ["N", 0.0, 0.5, 0.3854], ["N", 0.1667, 0.8333, 0.3854], ["N", 0.0, 0.0, 0.3854], ["N", 0.1667, 0.3333, 0.3854], ["N", 0.3333, 0.6667, 0.3854], ["N", 0.3333, 0.1667, 0.3854], ["N", 0.5, 0.5, 0.3854], ["N", 0.6667, 0.8333, 0.3854], ["N", 0.5, 0.0, 0.3854], ["N", 0.6667, 0.3333, 0.3854], ["N", 0.8333, 0.6667, 0.3854], ["N", 0.8333, 0.1667, 0.3854], ["Ga", 0.0, 0.5, 0.3469], ["Ga", 0.1667, 0.8333, 0.3469], ["Ga", 0.0, 0.0, 0.3469], ["Ga", 0.1667, 0.3333, 0.3469], ["Ga", 0.3333, 0.6667, 0.3469], ["Ga", 0.3333, 0.1667, 0.3469], ["Ga", 0.5, 0.5, 0.3469], ["Ga", 0.6667, 0.8333, 0.3469], ["Ga", 0.5, 0.0, 0.3469], ["Ga", 0.6667, 0.3333, 0.3469], ["Ga", 0.8333, 0.6667, 0.3469], ["Ga", 0.8333, 0.1667, 0.3469], ["N", 0.1667, 0.6667, 0.3344], ["N", 0.3333, 1.0, 0.3344], ["N", 0.1667, 0.1667, 0.3344], ["N", 0.3333, 0.5, 0.3344], ["N", 0.5, 0.8333, 0.3344], ["N", 0.5, 0.3333, 0.3344], ["N", 0.6667, 0.6667, 0.3344], ["N", 0.8333, 1.0, 0.3344], ["N", 0.6667, 0.1667, 0.3344], ["N", 0.8333, 0.5, 0.3344], ["N", 0.0, 0.8333, 0.3344], ["N", 1.0, 0.3333, 0.3344], ["H", 0.3333, 1.0, 0.3143], ["H", 0.1667, 0.1667, 0.3143], ["H", 0.3333, 0.5, 0.3143], ["H", 0.5, 0.8333, 0.3143], ["H", 0.6667, 0.6667, 0.3143], ["H", 0.6667, 0.1667, 0.3143], ["H", 0.8333, 0.5, 0.3143], ["H", 0.0, 0.8333, 0.3143], ["H", 1.0, 0.3333, 0.3143], ["Ga", 0.0011, 0.5019, 0.9957], ["Ga", 0.1505, 0.8286, 0.9987], ["Ga", 0.9993, 0.0042, 0.011], ["Ga", 0.1584, 0.3318, 0.0004], ["Ga", 0.3377, 0.6688, 0.0084], ["Ga", 0.3249, 0.157, 0.9966], ["Ga", 0.4966, 0.4969, 0.9942], ["Ga", 0.6834, 0.8275, 0.9955], ["Ga", 0.4957, 0.9921, 0.9995], ["Ga", 0.6666, 0.3368, 0.9976], ["Ga", 0.859, 0.6782, 0.9977], ["Ga", 0.8243, 0.161, 0.0018], ["N", 0.1668, 0.6657, 0.0119], ["N", 0.3264, 0.9909, 0.0114], ["N", 0.1687, 0.1717, 0.0135], ["N", 0.3312, 0.497, 0.0124], ["N", 0.511, 0.832, 0.012], ["N", 0.4944, 0.33, 0.0103], ["N", 0.6726, 0.6584, 0.0098], ["N", 0.8284, 0.997, 0.0144], ["N", 0.6583, 0.1649, 0.0124], ["N", 0.8375, 0.5005, 0.0109], ["N", 0.0001, 0.8405, 0.0173], ["N", 0.9934, 0.3332, 0.0121], ["Ga", 0.1636, 0.666, 0.051], ["Ga", 0.3319, 0.9991, 0.0498], ["Ga", 0.1709, 0.1701, 0.0519], ["Ga", 0.3343, 0.4974, 0.0512], ["Ga", 0.5048, 0.8364, 0.0511], ["Ga", 0.4997, 0.3335, 0.0489], ["Ga", 0.6677, 0.6646, 0.0487], ["Ga", 0.8295, 0.999, 0.0523], ["Ga", 0.6647, 0.1677, 0.0505], ["Ga", 0.8335, 0.4997, 0.0495], ["Ga", 0.9992, 0.8314, 0.0537], ["Ga", 0.999, 0.3344, 0.0503], ["N", 0.0, 0.5, 0.0636], ["N", 0.1667, 0.8333, 0.0636], ["N", 0.0, 0.0, 0.0636], ["N", 0.1667, 0.3333, 0.0636], ["N", 0.3333, 0.6667, 0.0636], ["N", 0.3333, 0.1667, 0.0636], ["N", 0.5, 0.5, 0.0636], ["N", 0.6667, 0.8333, 0.0636], ["N", 0.5, 0.0, 0.0636], ["N", 0.6667, 0.3333, 0.0636], ["N", 0.8333, 0.6667, 0.0636], ["N", 0.8333, 0.1667, 0.0636], ["Ga", 0.0, 0.5, 0.102], ["Ga", 0.1667, 0.8333, 0.102], ["Ga", 0.0, 0.0, 0.102], ["Ga", 0.1667, 0.3333, 0.102], ["Ga", 0.3333, 0.6667, 0.102], ["Ga", 0.3333, 0.1667, 0.102], ["Ga", 0.5, 0.5, 0.102], ["Ga", 0.6667, 0.8333, 0.102], ["Ga", 0.5, 0.0, 0.102], ["Ga", 0.6667, 0.3333, 0.102], ["Ga", 0.8333, 0.6667, 0.102], ["Ga", 0.8333, 0.1667, 0.102], ["N", 0.1667, 0.6667, 0.1146], ["N", 0.3333, 1.0, 0.1146], ["N", 0.1667, 0.1667, 0.1146], ["N", 0.3333, 0.5, 0.1146], ["N", 0.5, 0.8333, 0.1146], ["N", 0.5, 0.3333, 0.1146], ["N", 0.6667, 0.6667, 0.1146], ["N", 0.8333, 1.0, 0.1146], ["N", 0.6667, 0.1667, 0.1146], ["N", 0.8333, 0.5, 0.1146], ["N", 0.0, 0.8333, 0.1146], ["N", 1.0, 0.3333, 0.1146], ["Ga", 0.1667, 0.6667, 0.153], ["Ga", 0.3333, 1.0, 0.153], ["Ga", 0.1667, 0.1667, 0.153], ["Ga", 0.3333, 0.5, 0.153], ["Ga", 0.5, 0.8333, 0.153], ["Ga", 0.5, 0.3333, 0.153], ["Ga", 0.6667, 0.6667, 0.153], ["Ga", 0.8333, 1.0, 0.153], ["Ga", 0.6667, 0.1667, 0.153], ["Ga", 0.8333, 0.5, 0.153], ["Ga", 0.0, 0.8333, 0.153], ["Ga", 1.0, 0.3333, 0.153], ["N", 0.0, 0.5, 0.1656], ["N", 0.1667, 0.8333, 0.1656], ["N", 0.0, 0.0, 0.1656], ["N", 0.1667, 0.3333, 0.1656], ["N", 0.3333, 0.6667, 0.1656], ["N", 0.3333, 0.1667, 0.1656], ["N", 0.5, 0.5, 0.1656], ["N", 0.6667, 0.8333, 0.1656], ["N", 0.5, 0.0, 0.1656], ["N", 0.6667, 0.3333, 0.1656], ["N", 0.8333, 0.6667, 0.1656], ["N", 0.8333, 0.1667, 0.1656], ["Ga", 0.0, 0.5, 0.204], ["Ga", 0.1667, 0.8333, 0.204], ["Ga", 0.0, 0.0, 0.204], ["Ga", 0.1667, 0.3333, 0.204], ["Ga", 0.3333, 0.6667, 0.204], ["Ga", 0.3333, 0.1667, 0.204], ["Ga", 0.5, 0.5, 0.204], ["Ga", 0.6667, 0.8333, 0.204], ["Ga", 0.5, 0.0, 0.204], ["Ga", 0.6667, 0.3333, 0.204], ["Ga", 0.8333, 0.6667, 0.204], ["Ga", 0.8333, 0.1667, 0.204], ["N", 0.1667, 0.6667, 0.2166], ["N", 0.3333, 1.0, 0.2166], ["N", 0.1667, 0.1667, 0.2166], ["N", 0.3333, 0.5, 0.2166], ["N", 0.5, 0.8333, 0.2166], ["N", 0.5, 0.3333, 0.2166], ["N", 0.6667, 0.6667, 0.2166], ["N", 0.8333, 1.0, 0.2166], ["N", 0.6667, 0.1667, 0.2166], ["N", 0.8333, 0.5, 0.2166], ["N", 0.0, 0.8333, 0.2166], ["N", 1.0, 0.3333, 0.2166], ["H", 0.3333, 1.0, 0.2366], ["H", 0.1667, 0.1667, 0.2366], ["H", 0.3333, 0.5, 0.2366], ["H", 0.5, 0.8333, 0.2366], ["H", 0.6667, 0.6667, 0.2366], ["H", 0.6667, 0.1667, 0.2366], ["H", 0.8333, 0.5, 0.2366], ["H", 0.0, 0.8333, 0.2366], ["H", 1.0, 0.3333, 0.2366], ["La", 0.4938, 0.152, 0.9418], ["La", 0.0713, 0.0228, 0.7316], ["O", 0.0915, 0.809, 0.7394], ["O", 0.085, 0.2468, 0.7114], ["O", 0.4914, 0.7656, 0.92], ["N", 0.0048, 0.9947, 0.5904], ["N", 0.9516, 0.371, 0.7463], ["Mg", 0.0484, 0.9325, 0.8261], ["O", 0.6064, 0.9846, 0.8625], ["O", 0.995, 0.7088, 0.6286], ["La", 0.4014, 0.862, 0.892], ["La", 0.7103, 0.461, 0.8268], ["O", 0.7038, 0.1188, 0.7136], ["O", 0.4612, 0.1156, 0.8944], ["Mg", 0.6186, 0.0662, 0.8269], ["N", 0.4099, 0.2145, 0.7591], ["N", 0.2097, 0.9169, 0.8468], ["O", 0.9415, 0.251, 0.8682], ["N", 0.5633, 0.798, 0.6997], ["La", 0.3193, 0.997, 0.6758], ["N", 0.3447, 0.4727, 0.7545], ["La", 0.2916, 0.7902, 0.8237], ["O", 0.986, 0.0946, 0.9148], ["O", 0.5683, 0.7474, 0.8137], ["O", 0.796, 0.4484, 0.7859], ["N", 0.9268, 0.9761, 0.8527], ["La", 0.9931, 0.9362, 0.9471], ["O", 0.6825, 0.8442, 0.5881], ["O", 0.5611, 0.8211, 0.7547], ["Mg", 0.0132, 0.6575, 0.938], ["La", 0.2759, 0.5774, 0.942], ["O", 0.2607, 0.1323, 0.7], ["O", 0.476, 0.9701, 0.7991], ["O", 0.5382, 0.1269, 0.6533], ["Mg", 0.1814, 0.1123, 0.6099], ["O", 0.1407, 0.3212, 0.9643], ["La", 0.6628, 0.9952, 0.6683], ["Mg", 0.2925, 0.3024, 0.9507], ["N", 0.0974, 0.0058, 0.7854], ["O", 0.145, 0.5429, 0.6469], ["La", 0.6817, 0.2833, 0.7474], ["O", 0.1376, 0.7702, 0.681], ["O", 0.7563, 0.7058, 0.7523], ["O", 0.9945, 0.5015, 0.5895], ["O", 0.8646, 0.4859, 0.8696], ["Mg", 0.4199, 0.6646, 0.7335], ["N", 0.3526, 0.6251, 0.5903], ["Mg", 0.551, 0.9391, 0.7248], ["La", 0.4458, 0.5457, 0.8547], ["O", 0.898, 0.8714, 0.7043], ["N", 0.4508, 0.4992, 0.9579], ["O", 0.822, 0.6448, 0.5849], ["La", 0.9328, 0.8389, 0.6592], ["O", 0.2778, 0.2956, 0.8696], ["Mg", 0.8411, 0.0031, 0.6043], ["Mg", 0.0885, 0.2033, 0.8838], ["N", 0.2867, 0.1259, 0.9601], ["Mg", 0.1501, 0.4251, 0.7314], ["La", 0.6421, 0.3945, 0.6668], ["La", 0.3721, 0.6315, 0.6721], ["O", 0.8238, 0.1668, 0.5897], ["O", 0.8029, 0.1203, 0.9672], ["La", 0.0013, 0.4246, 0.7874], ["O", 0.6681, 0.3382, 0.9615], ["O", 0.8743, 0.0299, 0.7481], ["O", 0.3031, 0.6627, 0.8602], ["La", 0.3623, 0.1545, 0.8567], ["Mg", 0.8345, 0.5294, 0.6124], ["N", 0.8983, 0.7477, 0.9189], ["La", 0.9908, 0.3384, 0.6199], ["Mg", 0.6064, 0.9034, 0.7891], ["N", 0.7355, 0.834, 0.9596], ["O", 0.0564, 0.2531, 0.8045], ["Mg", 0.7448, 0.8014, 0.8346], ["O", 0.1677, 0.8377, 0.5846], ["N", 0.481, 0.4292, 0.8189], ["La", 0.7735, 0.9422, 0.8879], ["La", 0.71, 0.2273, 0.8806], ["O", 0.6217, 0.4171, 0.6198], ["La", 0.921, 0.7328, 0.8738], ["La", 0.9403, 0.2641, 0.9376], ["La", 0.8592, 0.6338, 0.7173], ["O", 0.484, 0.9664, 0.5882], ["N", 0.6707, 0.6898, 0.8731], ["La", 0.0867, 0.5055, 0.878], ["O", 0.2478, 0.6064, 0.7138], ["N", 0.6476, 0.4064, 0.7173], ["La", 0.3131, 0.9822, 0.7659], ["O", 0.1313, 0.6726, 0.7929], ["N", 0.4049, 0.4251, 0.6637], ["Mg", 0.5162, 0.8174, 0.6034], ["O", 0.6056, 0.222, 0.8414], ["Mg", 0.6452, 0.953, 0.9474], ["N", 0.3752, 0.2147, 0.5909], ["N", 0.0146, 0.7535, 0.9714], ["La", 0.9498, 0.7251, 0.7803], ["O", 0.1802, 0.2855, 0.6222], ["O", 0.1716, 0.0347, 0.6471], ["O", 0.4656, 0.8189, 0.6412], ["La", 0.2805, 0.2781, 0.7899], ["La", 0.4187, 0.4392, 0.6145], ["Mg", 0.9361, 0.0701, 0.7847], ["La", 0.415, 0.3489, 0.7221], ["La", 0.2194, 0.7159, 0.6134], ["O", 0.7732, 0.0577, 0.8073], ["La", 0.1748, 0.2345, 0.668], ["Mg", 0.9984, 0.5914, 0.6594], ["O", 0.3747, 0.9337, 0.7235], ["Mg", 0.2008, 0.7542, 0.7165], ["Mg", 0.8948, 0.188, 0.7265], ["Mg", 0.9304, 0.1447, 0.8348], ["Mg", 0.9904, 0.8092, 0.5967], ["La", 0.5609, 0.1825, 0.6094], ["O", 0.4869, 0.9644, 0.9635], ["O", 0.1602, 0.4118, 0.9107], ["N", 0.8296, 0.6103, 0.6745], ["O", 0.8489, 0.0265, 0.6437], ["La", 0.5638, 0.6008, 0.7809], ["O", 0.8436, 0.3974, 0.6404], ["O", 0.7017, 0.0885, 0.9163], ["N", 0.8581, 0.7134, 0.821], ["La", 0.6446, 0.6465, 0.9299], ["O", 0.1687, 0.6812, 0.9118], ["O", 0.0299, 0.5026, 0.959], ["Mg", 0.7341, 0.8446, 0.7295]]}, "definitions": "The barrier for holes is the channel's valence edge less the insulator's, and that for electrons is the insulator's conduction edge less the channel's. By our own rule, the glass's valence edge passes over one filled level for every 20 anions, which in oxides usually puts it 0.2 to 0.7 eV under the highest, and with nitrogen can put it further. Its conduction edge passes over up to as many empty levels that are spread over fewer than ten atoms.", "run_times": ["r²SCAN and HSE06 on the channel's crystal (4 atoms): 11 s on 16 vCPUs (Intel Xeon).", "melt, quench and vibrations of the glass with PET-MAD, 6 runs (100 atoms): 1,719 to 1,904 s each on 4 vCPUs (AMD EPYC).", "r²SCAN relaxation of the glass in the DFT code, 6 runs (100 atoms): 181 to 784 s each on 16 vCPUs (AMD EPYC, Intel Xeon).", "levels of the glass in the DFT code, once with HSE06 and twice with dielectric-dependent PBE0, 6 runs (100 atoms): 412 to 674 s each on 16 vCPUs (AMD EPYC, Intel Xeon).", "melt and quench of the insulator on the channel with PET-MAD, 10 runs (293 atoms): 895 to 1,845 s each on 16 vCPUs (AMD EPYC, Intel Xeon).", "r²SCAN relaxation of the stack in the DFT code, 10 runs (383 atoms): 543 to 1,106 s each on 16 vCPUs (AMD EPYC, Intel Xeon)."]}